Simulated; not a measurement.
{"formula": "Sc6Cu5Ge", "space_group": "Immm", "property": "relaxed structure and formation energy", "method": {"name": "r²SCAN", "program": "dft", "known_error": "On alloys and other crystals with few anions or none in our tests, it missed measured formation enthalpies by 0.05 eV per atom and volumes by 1.5% on average. Its competing phases and elements may have used any of our builds. Put on one zero, their energies agreed within 0.13 meV per atom in nine of ten, but about one magnetic run in fifty ended in another state."}, "notes": ["A learned potential took the relaxation's first steps, and DFT finished it. No distortion of lower symmetry was looked for, except any that an order of spins or orbitals brings, so the crystal may be unstable against one.", "The hull is built from a list of measured and predicted phases of these elements, in the same method. Most of those were relaxed by a learned potential and then loosely by DFT, which in a few left the potential's cell as it was.", "In our tests the cohesive energies of 22 transition metals missed by 0.4 eV per atom on average, and a compound carries its elements' errors in proportion.", "The states at the Fermi level are averaged over about 0.1 eV.", "A label such as Sc1 counts that element's sites, in the structure's order.", "The formation energy is relative to hcp Sc (ferromagnetic in r²SCAN, unlike the real metal; the moments lower that metal by about 40 meV per Sc atom), fcc Cu and diamond Ge.", "Our list of phases has no other structure of this formula, so none was compared."], "structure": {"cell": {"a": 4.588, "b": 6.514, "c": 13.85}, "sites": [["Sc", "4g", 0, 0.2453, 0], ["Sc", "8l", 0, 0.2526, 0.3315], ["Cu", "2b", 0, 0.5, 0.5], ["Cu", "4i", 0, 0, 0.1657], ["Cu", "4j", 0.5, 0, 0.3282], ["Ge", "2c", 0.5, 0.5, 0]], "relaxed_in": "r²SCAN", "before_relaxation": {"source": "a calculated one from the Alexandria database", "space_group": "Immm", "cell": {"a": 4.624, "b": 6.544, "c": 13.94}, "sites": [["Sc", "4g", 0, 0.2459, 0], ["Sc", "8l", 0, 0.2524, 0.3319], ["Cu", "2b", 0, 0.5, 0.5], ["Cu", "4i", 0, 0, 0.1654], ["Cu", "4j", 0.5, 0, 0.3291], ["Ge", "2c", 0.5, 0.5, 0]]}}, "values": {"formation_energy_eV_per_atom": -0.373, "energy_above_hull_meV_per_atom": 37, "cohesive_energy_eV_per_atom": 4.33, "band_gap_eV": 0.0, "states_at_fermi_level_per_eV_per_atom": 0.62, "unenhanced_sommerfeld_coefficient_mJ_per_K2_per_mol_of_atoms": 1.45, "density_g_per_cm3": 5.3, "volume_Å3_per_atom": 17.25, "magnetic_order": "none", "dimensions_of_bonding": 3, "is_polar": false, "nearest_neighbours_Å": {"Sc–Cu": 2.74, "Sc–Ge": 2.83}, "neighbours": {"Sc1": "6 Cu (4 at 2.80 and 2 at 2.90 Å), 2 Ge at 2.83 Å and 6 Sc (1 at 3.20, 4 at 3.27 and 1 at 3.32 Å)", "Sc2": "7 Cu at 2.74 to 2.84 Å, 1 Ge at 2.85 Å and 6 Sc (3 at 3.22, 2 at 3.27 and 1 at 3.29 Å)", "Cu1": "8 Sc (4 at 2.80 and 4 at 2.84 Å), 4 Cu at 3.24 Å and 2 Ge at 3.26 Å", "Cu2": "8 Sc (6 at 2.80 and 2 at 2.83 Å) and 6 Cu (2 at 3.21, 2 at 3.24 and 2 at 3.26 Å)", "Cu3": "8 Sc (2 at 2.74, 4 at 2.82 and 2 at 2.90 Å), 4 Cu (2 at 3.21 and 2 at 3.26 Å) and 2 Ge at 3.31 Å", "Ge": "8 Sc (4 at 2.83 and 4 at 2.85 Å) and 6 Cu (2 at 3.26 and 4 at 3.31 Å)"}, "lowest_mixture_of_other_formulas": [{"formula": "ScCu", "space_group": "Pm-3m", "share_of_atoms": 0.611, "formation_energy_eV_per_atom": -0.27, "structure_is_from": "the Materials Project"}, {"formula": "Sc5Ge3", "space_group": "P6_3/mcm", "share_of_atoms": 0.222, "formation_energy_eV_per_atom": -0.919, "structure_is_from": "the Materials Project"}, {"formula": "ScCu2", "space_group": "I4/mmm", "share_of_atoms": 0.167, "formation_energy_eV_per_atom": -0.245, "structure_is_from": "the Materials Project"}], "energy_above_that_mixture_meV_per_atom": 37}, "notes_on_the_results": {"notes": ["The relaxed crystal is itself among the listed phases, one from Alexandria.", "No lower state came from starting with parallel or opposed spins."]}, "run_times": {"relaxation_and_ground_state": ["The learned potential PET-MAD, first guess at the structure, which DFT may not use (12 atoms): 11 s on 4 vCPUs (AMD EPYC).", "r²SCAN single point, 8 runs (12 atoms): from 8 s (160 k-points, light settings) to 31 s (160 k-points, spin-polarised, light settings) on 4 vCPUs (AMD EPYC), summing to 2.5 min.", "r²SCAN single point, 3 runs: from 11 s (12 atoms, 480 k-points) to 20 s (24 atoms, 80 k-points, spin-polarised, light settings) on 16 vCPUs (AMD EPYC), summing to 47 s.", "r²SCAN relaxation, 2 runs (12 atoms, 4 steps): 14 s (192 k-points) and 19 s (480 k-points) on 16 vCPUs (AMD EPYC).", "r²SCAN single point with band energies (12 atoms, 240 k-points, bands at 193 k-points): 17 s on 16 vCPUs (AMD EPYC).", "Together these used 37 vCPU-minutes."]}}